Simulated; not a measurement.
{"property": "binding of a point defect to a dislocation", "host": "AlSb", "host_structure": "zinc-blende", "dislocation": "90° Shockley partial", "burgers_vector": "1/6⟨112⟩, 2.52 Å long", "line": "⟨110⟩", "glide_plane": "{111}", "core": "Sb core", "form": "glide set, with the double-period reconstruction", "defect": "Ga in place of Al", "series": ["Substitutes for Al, and its vacancy, at the 90° Shockley partial (Sb core; double period) in AlSb, by defect", "Ga in place of Al at the dislocations of AlSb, by dislocation"], "definition": "The defect's energy in the perfect crystal less that at its best place found at the core, each over the same cell without it, so that a positive value means attraction. The defect is defined by the atoms added and removed, and may take any shape. The main value has the Fermi level 40% of the way up each method's own gap, which is about as near to the middle as the clean cores stay neutral in both r²SCAN and HSE06, and on each side the charge that HSE06 makes stable there, among those found. The cores' own bands keep their filling.", "cell": "A periodic cell of 576 atoms, 17.5 Å long along the line, has two straight dislocations of opposite sign, joined by a ribbon of intrinsic stacking fault. Each lies 21 Å from the nearest other, and the cell was strained to cancel its mean stress, except along the line. The two cores are chemically unlike, and can carry opposite charges, which shifts each one's electrostatic potential. One dislocation takes the defect.", "method": "Plane-wave PAW DFT in our DFT code, at 0 K, with no vibrations or spin–orbit coupling. Every run has a cutoff of 330 eV (the middle of its fade, and below the program's default for many elements), with our DFT code's larger frozen core for Sb, and Gaussian smearing of 0.01 eV. r²SCAN relaxed the structures, at its own lattice. The values in HSE06 and a dielectric-dependent r²SCAN hybrid (9.7% exact exchange, which is 1/ε∞ in r²SCAN) are single points on those. Each supercell's energy follows our DFT code's search for lower electronic states, magnetic ones included. The reference is a perfect supercell of 576 atoms with the same length along the line. Forces are under 0.02 eV/Å, at the k-point (¼, ¼, ¼). Charged cells have Kumagai and Oba's correction, with r²SCAN's static permittivity (a mean of 11.6), and the two cells are aligned by the potential at the atoms farthest from the cores. A charge counts only where our own test finds its carriers bound to the defect, and not spread through the cell or along a core. A carrier that only a hybrid's own relaxation would trap is missed.", "search": "At the core the learned potential PET-MAD made 65 relaxations, from unlike sites and from random leaps. At each charge of the main search another learned potential relaxed 45 starts. DFT relaxed 42 structures: the lowest of those and some sites picked for their strain or bonding, and at other charges its own lowest and some with a bond opened, and some in or beside the form in which the clean core traps a pair of carriers. The perfect crystal was searched likewise, with 5 in DFT.", "known_errors": "This kind of calculation missed its small check against measurements. In Si, r²SCAN binds neutral O 44% and neutral B 90% more strongly than measured, and neutral Au 53% more weakly, though measurements average over sites. A weaker check of sites, mostly against images of nitride alloys, passed with 9 of 10: in eight cases in GaN, AlN and diamond (four from one experiment) r²SCAN puts the solute on the observed side of the core, as its size alone would, and in GaN it picks the dislocation that gathers more Al, but not the one that gathers more Mg. Binding energies in other hosts, and the charge levels, are unchecked. In 15 repeats, a cell with 1.8 times the atoms changed r²SCAN's binding by 0.025 eV (3%) on average, and by up to 0.08 eV (20%) for a charged dopant in GaAs. In 5, a longer line changed it by 0.016 eV (1%) on average. In 29 random cases, two searches from different seeds, one twice as wide and neither with exchanges of atoms, gave main values within 0.05 eV in 25. For a vacancy and an interstitial in SiC they differed by 0.6 and 0.7 eV (19 and 66%). In 6 cases the energy at some charge differed by over 0.1 eV, so the other charges and the levels are less sure. On 67 bindings in 14 semiconductors, r²SCAN in VASP differed by 0.024 eV (2%) on average, and at most by 0.18 eV (43%), for Cu in InP. That leaves out five in which VASP ended in another spin state, and those in which it gave no value. In 58 tests of r²SCAN, PBEsol and RPBE on small cells, these settings gave forces within 0.5% of those at 600 eV with the default cores.", "charge": {"at_the_core": 0, "in_the_perfect_crystal": 0}, "binding_energy_eV": {"r²SCAN": 0.04, "HSE06": 0.03, "dielectric-dependent r²SCAN hybrid": 0.04}, "agreement": "At least one is within 0.03 eV of zero, so the sign is unsure. They span 0.01 eV, or 27% of their mean size.", "by_charge": {"+2": {"r²SCAN at the core": "leaves holes in a band", "r²SCAN in the perfect crystal": "leaves holes in a band"}, "0": {"r²SCAN at the core": "4 Sb at 2.62–2.66 Å, 0.0 μB", "r²SCAN in the perfect crystal": "4 Sb at 2.67 Å, 0.0 μB", "binding_eV": {"r²SCAN": 0.04, "HSE06": 0.03}}, "−1": {"r²SCAN at the core": "4 Sb at 2.62–2.66 Å, 1.0 μB, but not stable while the clean core is neutral, so the core itself may hold these carriers", "r²SCAN in the perfect crystal": "leaves electrons in a band"}, "−2": {"r²SCAN at the core": "4 Sb at 2.62–2.66 Å, 0.0 μB, but not stable while the clean core is neutral, so the core itself may hold these carriers", "r²SCAN in the perfect crystal": "3 Sb + 3 Al at 2.73–3.02 Å, 0.0 μB, and metastable, as freeing carriers to a band gains 0.71 eV"}, "−3": {"r²SCAN at the core": "4 Sb at 2.63–2.66 Å, 1.0 μB, but not stable while the clean core is neutral, so the core itself may hold these carriers", "r²SCAN in the perfect crystal": "not calculated"}}, "charge_levels": {"about": "Transitions between the charges that count, in eV above the perfect crystal's valence edge, so with no shallow, hydrogen-like ones. HSE06 has only the charges that r²SCAN makes stable, or nearly so, in or near its gap, at the core or in the crystal. The core's are given only within the window in which the clean core stays neutral, as judged by the clean array's bands and by opening a bond to trap two carriers. Here it's narrowed by a deeper trap, which separate runs found by relaxing a guest's charged form without the guest.", "r²SCAN": {"crystal's_gap": 1.52, "in_the_perfect_crystal": "none found", "window": [0.31, 0.63], "at_the_core": "none found", "binding_eV_with_the_Fermi_level_at_the_window's_ends": [0.04, 0.06]}, "HSE06": {"crystal's_gap": 1.79, "in_the_perfect_crystal": "none found", "window": [0.31, 0.85], "at_the_core": "none found", "binding_eV_with_the_Fermi_level_at_the_window's_ends": [0.03, 0.05]}}, "by_place": {"about": "r²SCAN's binding at each unlike place that it relaxed, with the charge 0 there and in the perfect crystal.", "columns": ["x from the core's middle (Å)", "y", "the clean site's volume (% over the crystal's)", "nearest atoms", "binding (eV)"], "rows": [[-3.4, -3.4, -3.4, "4 Sb at 2.62–2.66 Å", 0.04], [0.4, -3.3, -1.4, "4 Sb at 2.62–2.70 Å", 0.04], [3.9, -3.4, -2.2, "4 Sb at 2.62–2.67 Å", 0.04], [4.8, 0.4, -2.4, "4 Sb at 2.64–2.70 Å", 0.02], [-2.3, -7.0, -3.5, "4 Sb at 2.63–2.64 Å", 0.02], [1.1, 0.5, 2.0, "4 Sb at 2.65–2.72 Å", 0.01], [-12.3, -10.3, 0.0, "4 Sb at 2.66–2.67 Å", 0.0, "between the dislocations"], [2.8, 3.9, 5.3, "4 Sb at 2.68–2.79 Å", -0.03], [-0.3, 0.4, 2.0, "4 Sb at 2.63–2.80 Å", -0.38]]}, "structures_in_r²SCAN": {"about": "Of the main states. Atoms are given in Å from the guest, with z along the line, and at the core y normal to {111}. The crystal's nearest neighbours are 2.68 Å apart. A Löwdin charge depends on its basis, and suits only a comparison of the two places.", "clean_core": {"period_ang": 8.74, "in_8.74_ang_of_line": {"rings_of_3_4_5_or_7_atoms": {"5": 4, "7": 8}, "atoms_without_their_four_usual_neighbours": {"Sb bonded to 3 Al and 1 Sb": 4}}, "shortest_and_longest_bonds_ang": {"Al–Sb": [2.61, 2.79], "Sb–Sb": [2.9, 2.9]}, "least_and_greatest_bond_angle_deg": [95, 133]}, "at_the_core": {"ang_from_the_core's_middle": 4.8, "side": "the extra half-plane's (compressed)", "clean_site's_Voronoi_volume_percent_over_the_crystal's": -3.4, "clean_site's_neighbours": {"Sb": 4}, "electron's_potential_energy_at_the_clean_site_over_the_far_atoms'_eV": -0.09, "nearest_atoms": "4 Sb at 2.62–2.66 Å", "ang_off_its_site": 0.01, "host_atoms_that_moved_over_0.3_bonds": 0, "Lowdin_charge_e": -0.18, "moment_added_to_the_cell_muB": 0.0, "atoms": ["Ga 0.00 0.00 0.00", "Sb 1.14 -0.95 -2.16", "Sb -2.50 -0.79 0.02", "Sb 1.24 -0.77 2.22", "Sb 0.40 2.62 -0.22", "Al 3.56 0.00 -1.92", "Al -3.65 0.18 -2.17", "Sb 3.05 2.62 -1.39", "Al -3.64 0.19 2.20", "Al 1.18 -3.45 2.23", "Al -2.57 -3.45 0.02", "Al 0.05 0.13 -4.32", "Al 1.14 -3.59 -2.15", "Al -0.59 3.76 2.09", "Al 0.05 0.13 4.40", "Al 3.76 0.03 2.42", "Al -0.85 3.76 -2.27", "Sb -3.18 2.85 2.13"]}, "in_the_perfect_crystal": {"nearest_atoms": "4 Sb at 2.67 Å", "ang_off_its_site": 0.0, "host_atoms_that_moved_over_0.3_bonds": 0, "Lowdin_charge_e": -0.16, "moment_added_to_the_cell_muB": 0.0, "relaxation_volume_from_the_cell's_pressure_ang3": -1.2, "atoms": ["Ga 0.00 0.00 0.00", "Sb 0.00 2.67 0.00", "Sb 1.26 -0.89 2.18", "Sb 1.26 -0.89 -2.18", "Sb -2.51 -0.89 0.00", "Al 3.78 0.00 2.18", "Al 2.52 3.56 0.00", "Al 3.78 0.00 -2.18", "Al -1.26 3.56 2.18", "Al -3.78 0.00 2.18", "Al 0.00 0.00 4.36", "Al -1.26 3.56 -2.18", "Al 1.26 -3.57 2.18", "Al 1.26 -3.57 -2.18", "Al 0.00 0.00 -4.37", "Al -3.78 0.00 -2.18", "Al -2.52 -3.57 0.00"]}}, "run_times": ["r²SCAN relaxation of the host alone in the dipole's cell, with a search for lower electronic states, in our DFT code (576 atoms): 659 s on 32 vCPUs (AMD EPYC).", "a search of a defect's sites and shapes, with the learned potential PET-MAD, 2 runs (576 atoms): 153 to 171 s each on 16 vCPUs (AMD EPYC).", "r²SCAN relaxation of the defect in the dipole's cell, with a search for lower electronic states, in our DFT code, 42 runs (576 atoms): 34 to 115 s each on one H100.", "relaxations with a learned potential, and not DFT, 9 runs (576 atoms): 2 to 20 s each on one shared H100.", "r²SCAN relaxation of the host after the guest has left, in the dipole's cell, with a search for lower electronic states, in our DFT code, 4 runs (576 atoms): 78 to 114 s each on one H100.", "HSE06 single point of the defect in the dipole's cell, with a search for lower electronic states, in our DFT code, 4 runs (576 atoms): 64 to 68 s each on one H100.", "HSE06 single point of the host alone in the dipole's cell, with a search for lower electronic states, in our DFT code (576 atoms): 63 s on one H100.", "r²SCAN relaxation of carriers that the clean core traps, in the dipole's cell, with a search for lower electronic states, in our DFT code, 2 runs (576 atoms): 58 to 95 s each on one H100.", "HSE06 single point of carriers that the clean core traps, in the dipole's cell, with a search for lower electronic states, in our DFT code (576 atoms): 68 s on one H100.", "dielectric-dependent r²SCAN hybrid single point of the defect in the dipole's cell, with a search for lower electronic states, in our DFT code (576 atoms): 93 s on one H100.", "dielectric-dependent r²SCAN hybrid single point of the host alone in the dipole's cell, with a search for lower electronic states, in our DFT code (576 atoms): 90 s on one H100.", "r²SCAN relaxation of the host alone in the perfect supercell, with a search for lower electronic states, in our DFT code (576 atoms): 31 s on one H100.", "r²SCAN relaxation of the defect in the perfect supercell, with a search for lower electronic states, in our DFT code, 5 runs (576 atoms): 35 to 71 s each on one H100.", "HSE06 single point of the defect in the perfect supercell, with a search for lower electronic states, in our DFT code (576 atoms): 65 s on one H100.", "HSE06 single point of the host alone in the perfect supercell, with a search for lower electronic states, in our DFT code (576 atoms): 67 s on one H100.", "dielectric-dependent r²SCAN hybrid single point of the defect in the perfect supercell, with a search for lower electronic states, in our DFT code (576 atoms): 96 s on one H100.", "dielectric-dependent r²SCAN hybrid single point of the host alone in the perfect supercell, with a search for lower electronic states, in our DFT code (576 atoms): 93 s on one H100."]}